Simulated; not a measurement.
{"formula": "Cs4HfTe4", "space_group": "I-42m", "property": "band gap", "method": {"name": "HSE06, without phonons or spin–orbit coupling, but for the values that name the coupling", "program": "dft", "known_error": "In our tests on 150 semiconductors to which it gave 1 to 4 eV, HSE06 missed the measured gap by 0.3 eV on average, and was up to about 1 eV too narrow in ionic ones."}, "notes": ["The change that spin–orbit coupling makes to the gap is from HSE06 made self-consistent with it.", "In our tests on 16 gaps under 4 eV, HSE06 with the coupling was 0.2 eV narrower than measured on average, and it can be 1 eV narrower in an ionic crystal.", "Coordinates of k are in the reciprocal axes of the conventional cell."], "structure": {"cell": {"a": 7.672, "c": 15.241}, "sites": [["Cs", "8i", 0.1961, 0.1961, 0.3574], ["Hf", "2a", 0, 0, 0], ["Te", "8i", 0.203, 0.203, 0.1049]], "relaxed_in": "r²SCAN+rVV10", "starting_structure": "a calculated one from the Alexandria database"}, "values": {"band_gap_eV": 3.1, "gap_type": "direct", "valence_top_at": "zone-boundary point k = (0, 0, 1)", "conduction_bottom_at": "zone-boundary point k = (0, 0, 1)", "least_direct_gap_eV": 3.1, "band_gap_with_spin_orbit_eV": 2.92, "least_direct_gap_with_spin_orbit_eV": 2.92}, "ground_state": {"method": "r²SCAN+rVV10", "program": "dft", "energy_above_hull_meV_per_atom": 32, "band_gap_eV": 2.6, "band_gap_with_spin_orbit_eV": 2.44, "magnetic_order": "none"}, "notes_on_the_results": {"notes": ["The remaining notes are on the crystal's structure and ground state.", "The crystal lies 32 meV per atom above another structure of this formula, one built by analogy with a form of Cs₄HfO₄, in space group P2_1/c."]}, "run_times": {"this_property": ["HSE06 single point with band energies, 2 runs (9 atoms): 42 s (16 k-points, bands at 2 k-points) and 45 s (3×3×3 k-mesh, bands at 6 k-points) on 16 vCPUs (Intel Xeon).", "HSE06+SOC single point with band energies (9 atoms, 16 k-points, bands at 2 k-points): 84 s on 32 vCPUs (AMD EPYC).", "Together these used 68 vCPU-minutes."]}}